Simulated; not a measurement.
{"formula": "V3Fe", "space_group": "Pm-3n", "property": "surface energy and work function", "of": {"face": "(1 1 0)", "termination": "half a plane of V, with V at 0.82 Å and Fe at 1.64 Å beneath it as cut"}, "method": {"name": "r²SCAN on a slab", "program": "dft", "known_error": "In our r²SCAN tests on four faces of Fe and Ni, work functions were 0.25 to 1.0 eV too low, and Fe's mean surface energy matched measurement; other magnets' are untested."}, "notes": ["Those differ slightly, which adds to the error of any difference between the runs, and can by itself fail a check.", "The slab was started in the crystal's magnetic order, and no other was tried at the face.", "The surface stress is rough: in our test on one face of a metal, it went from 0.8 to 1.9 N/m with the mesh and the thickness.", "The moments are sizes, for each element's outermost atoms, however deep those lie. Each is within a sphere whose radius is about 0.4 of its atom's shortest bond, so a change in that bond at the face changes the value by that alone.", "The cut leaves half of one plane on each side, and a face that ends in a whole plane can have very different values.", "The cut breaks 49.3 V–V (2.32 to 2.84 Å) and 26.3 V–Fe (2.59 Å) bonds per nm², for the two new faces together.", "The slab is bare and stoichiometric. A learned potential (PET-OMat) chose its cut and starting positions, from which r²SCAN relaxed it. A reconstruction may have been missed, and no other thickness was tried.", "The remaining notes are on the crystal's structure and ground state.", "A real form can lie above another if it is made at high pressure or temperature. DFT can also misrank two forms, as r²SCAN puts rutile above anatase, and hcp Co above bcc.", "r²SCAN puts the magnetic metals Cr, Fe and Co too low in energy beside many of their compounds, so one that has been made can seem unstable, most of all where that element is among its competing phases.", "r²SCAN can give a metal moments that are too large, or that the real one lacks, and can choose the wrong order."], "structure": {"cell": {"a": 4.64}, "sites": [["V", "6c", 0.25, 0, 0.5], ["Fe", "2a", 0, 0, 0]], "relaxed_in": "r²SCAN", "starting_structure": "a calculated one from the Materials Project", "slab": {"atoms": 64, "thickness_A": 13.1, "surface_cell": {"a": 6.56, "b": 9.28, "gamma": 90.0}}}, "values": {"surface_energy_J_per_m2": 3.01, "work_function_eV": 3.64, "tensile_surface_stress_averaged_over_directions_N_per_m": 0.8, "outer_atoms_move_out_from_slab_middle_A": {"V": -0.31}, "moment_within_spheres_of_topmost_atoms_μB": {"Fe": {"least": 1.8, "greatest": 2.63}}, "their_moment_within_spheres_in_the_crystal_μB": {"Fe": 1.62}}, "ground_state": {"method": "r²SCAN", "program": "dft", "energy_above_hull_meV_per_atom": 13, "magnetic_order": "antiferromagnetic"}, "notes_on_the_results": {"notes": ["Another cut of this face gives 3.11 J/m², as the mean of its two sides.", "The remaining notes are on the crystal's structure and ground state.", "The crystal lies 13 meV per atom above another structure of this formula, one built by analogy with a form of Mn₃Fe, in space group P4/mmm."]}, "run_times": {"this_property": ["The learned potential PET-OMat, first guess at the structure, which DFT may not use (16 atoms): 13 s on 4 vCPUs (AMD EPYC).", "The learned potential PET-OMat, screening and relaxations of candidate slabs, 4 runs (at most 96 atoms): from 30 s (1 face) to 79 s (5 faces) on 16 vCPUs (Intel Xeon), summing to 3.4 min.", "r²SCAN relaxation in a fixed cell, 3 runs (spin-polarised, cell with vacuum): from 6.5 min (48 atoms, 36 k-points, 8 steps) to 32 min (64 atoms, 24 k-points, 17 steps) on 16 vCPUs (AMD EPYC), summing to 64 min.", "r²SCAN single point, 7 runs (spin-polarised): from 2.1 min (32 atoms, 81 k-points, cell with vacuum) to 8.2 min (64 atoms, 54 k-points, cell with vacuum) on 16 vCPUs (AMD EPYC), summing to 33 min.", "r²SCAN relaxation in a fixed cell, unfinished (96 atoms, 18 k-points, spin-polarised, cell with vacuum): 5.5 h on 16 vCPUs (AMD EPYC).", "r²SCAN relaxation in a fixed cell, with its SCF unconverged, 3 runs (spin-polarised, cell with vacuum): from 8.0 min (32 atoms, 36 k-points) to 4.4 h (64 atoms, 24 k-points) on 16 vCPUs (AMD EPYC), summing to 7.1 h.", "r²SCAN relaxation in a fixed cell (32 atoms, 36 k-points, spin-polarised, cell with vacuum, 5 steps): 28 min on 32 vCPUs (AMD EPYC).", "r²SCAN relaxation in a fixed cell, out of memory (64 atoms, 24 k-points, spin-polarised, cell with vacuum): 6 s on 32 vCPUs (AMD EPYC).", "Together these used 242 vCPU-hours.", "These runs were for 6 cuts of its faces together."]}}